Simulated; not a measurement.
{"formula": "Sr3CoRuO6", "space_group": "C2/c", "property": "vacancy", "of": {"defect": "Co vacancy", "charge": 0}, "method": {"name": "r²SCAN+U (U = 2.3 eV on Co) supercell, relaxed in a fixed cell", "program": "dft", "known_error": ""}, "notes": ["It is in an antiferromagnetic supercell of 88 atoms that repeats every 11.1 Å.", "With a U, the energy of elemental Co has a shift that is fitted to measured formation enthalpies.", "In the compound the chemical potential of Co is at most its element's, and wherever it is lower, the vacancy costs less by as much.", "Only the neutral defect was calculated, though in a crystal with a gap a charged one may cost less.", "The remaining notes are on the crystal's structure and ground state.", "r²SCAN+U can choose the wrong magnetic order, or give one to a crystal that really has none.", "With a U, an order of the d orbitals can distort a crystal far more than it really does."], "caution": "Some of these results are doubtful; see the notes after them.", "structure": {"cell": {"a": 9.116, "b": 9.638, "c": 6.794, "beta": 92.68}, "sites": [["Sr", "4e", 0, 0.1148, 0.25], ["Sr", "8f", 0.1832, 0.4323, 0.3897], ["Co", "4e", 0, 0.7637, 0.25], ["Ru", "4c", 0.25, 0.25, 0], ["O", "8f", 0.0695, 0.3484, 0.0544], ["O", "8f", 0.1224, 0.0868, 0.9082], ["O", "8f", 0.2145, 0.3141, 0.7142]], "relaxed_in": "r²SCAN+U (U = 2.3 eV on Co)", "starting_structure": "a calculated one from the Materials Project"}, "values": {"formation_energy_with_its_atom_put_in_its_element_eV": 0.6, "element_as": "Co's fitted energy", "change_of_net_moment_muB": 1.0}, "ground_state": {"method": "r²SCAN+U", "program": "dft", "energy_above_hull_meV_per_atom": 0, "magnetic_order": "antiferromagnetic"}, "notes_on_the_results": {"notes": ["Relaxing moves the nearest atoms: 6 O by 0.08 to 0.27 Å outwards.", "The crystal's gap in r²SCAN+U is 0.70 eV, and the vacancy leaves no level deep in it, and no free electrons or holes. Its empty levels lie down to about 0.1 eV under the conduction band.", "If Co's charge in the crystal is +2, as was assumed, its vacancy leaves two holes. A U can hold them on single atoms, so relaxations were started with them on chosen atoms, and with none chosen. In the lowest, no single atom with a U takes up much of them. Every start ended in that state. No start put a lone hole on a single anion. Other placements may be lower.", "A learned potential (PET-OMat) gave DFT its first guess, and found no other low minimum by pushing the atoms around this vacancy. Two further starting structures for DFT had a new bond between two of the vacancy's anions. Those gave no clearly lower form. Also relaxed: the same site from a starting structure with bonded anions, 4.32 eV higher (its largest move is O's 0.96 Å, its shortest new contact is O–O at 1.47 Å and its highest filled level lies about 0.6 eV above the valence band); the same site from a starting structure with bonded anions, 4.42 eV higher (its largest move is O's 0.78 Å, its shortest new contact is O–O at 1.46 Å and its highest filled level lies about 0.6 eV above the valence band).", "The remaining notes are on the crystal's structure and ground state.", "The crystal's relaxation began in space group R-3c with 22 atoms in the primitive cell, and didn't keep that symmetry.", "The crystal has moments on Ru, which has no U, and in our tests on such compounds the gap in r²SCAN+U was typically a third of HSE06's.", "The ground state leaves out spin–orbit coupling, which is strong on Ru, and can change or remove the moments, and with them the order and any gap."]}, "run_times": {"this_property": ["The learned potential PET-OMat, relaxations of a supercell with a vacancy (87 atoms, 1 defect position): 56 s on 16 vCPUs (AMD EPYC).", "r²SCAN+U relaxation in a fixed cell, 7 runs (8 k-points, spin-polarised): from 2.8 min (88 atoms, 6 steps) to 10 min (87 atoms, 13 steps) on 16 vCPUs, summing to 44 min.", "r²SCAN+U single point, 3 runs (spin-polarised): from 60 s (44 atoms, 72 k-points) to 10 min (87 atoms, 36 k-points) on 16 vCPUs (Intel Xeon), summing to 12 min.", "Together these used 15 vCPU-hours.", "Its runs, timed or not, include those on the perfect crystal, but not any shared ones behind its element's energy."]}}